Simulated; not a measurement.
{"formula": "CaAlO(BO3)", "space_group": "Ccc2", "property": "point defect", "of": {"defect": "Si on Al's site"}, "method": {"name": "r²SCAN supercell at one k-point, searched from several starting structures in PBEsol, corrected for its size, and set against HSE06's band edges", "program": "VASP 6.6.1, with our DFT code for the band edges and the permittivity, and pydefect 0.10.1 for the correction", "known_error": "Twenty donors' levels were 0.15 eV from measured ones on average, but the seven deeper than 0.1 eV were 0.4 off and the worst 1.4; formation energies were 0.5 eV off for Schottky and Frenkel pairs, nearly all in halides, and a like calculation of neutral oxygen vacancies was 0.8 eV off."}, "notes": ["Charges from +1 to −1 were calculated, in a supercell of 84 atoms whose images lie 10.1 Å apart. There, at one mean-value k-point, away from Γ, VASP relaxed twelve defect structures with PBEsol, and then, with r²SCAN, the best at each charge that the defect held. A relaxation stops, often at its first step in the second functional, once it is predicted to gain under 4 meV more in the first or 8 meV in the second, and that gain is counted. One that runs out of steps may have up to 50 meV left. The size correction (after Kumagai and Oba) uses a static permittivity of 5.4 to 8.5 by axis.", "The remaining notes are on the crystal's structure and ground state.", "The gap in r²SCAN is typically 20 to 30% too narrow, by our tests."], "caution": "Some of these results are doubtful; see the notes after them.", "structure": {"cell": {"a": 8.259, "b": 15.232, "c": 5.751}, "sites": [["Ca", "8d", 0.1426, 0.093, 0], ["Al", "8d", 0.0136, 0.294, 0.2713], ["B", "8d", 0.2368, 0.39, 0.5342], ["O", "8d", 0.0316, 0.2332, 0.018], ["O", "8d", 0.131, 0.0579, 0.5632], ["O", "8d", 0.1511, 0.3671, 0.7316], ["O", "8d", 0.1881, 0.3611, 0.3169]], "relaxed_in": "r²SCAN", "starting_structure": "a measured one from the Crystallography Open Database"}, "values": {"host_band_gap_eV": 6.59, "stable_charges": null, "transition_levels": [{"charges": "+1/0", "above_valence_band_eV": null, "below_conduction_band_eV": null}, {"charges": "0/-1", "above_valence_band_eV": null, "below_conduction_band_eV": null}], "formation_energy_with_fermi_level_at_valence_band_top_eV": {"+1": -3.79, "0": null, "-1": 8.07}, "formation_energy_with_fermi_level_in_mid_gap_eV": -0.5, "growth_for_these_energies": {"favours_the_defect": "most", "chemical_potentials_from_elements_at_0_K_eV": {"Si": -0.72, "Al": -1.67}, "in_equilibrium_with": ["the phases into which the crystal would decompose, in its place", "solid Al₂O₃ from the Materials Project", "solid Ca₂B₂O₅ from the Materials Project", "solid B₆O from the Materials Project", "solid CaB₂O₄ from the Materials Project", "solid Ca₃Al₂Si₃O₁₂ from the Materials Project"]}, "unpaired_electrons": {"+1": 0, "0": 1, "-1": 0}}, "ground_state": {"method": "r²SCAN", "program": "our DFT code", "energy_above_hull_meV_per_atom": 10, "magnetic_order": "none"}, "notes_on_the_results": {"notes": ["Aligned by the mean electrostatic potential, HSE06's valence-band top lies 0.84 eV below r²SCAN's, and its conduction-band bottom 0.30 eV above r²SCAN's, whose gap is 5.45 eV with the supercell's settings. Unless it is said below, a deep level stays put while those edges move, so its depth changes by that edge's shift.", "At a charge of +1, it has 4 O at 1.61 to 1.66 Å, where Al had 4 O at 1.73 to 1.79 Å. At a charge of −1, it has 3 O at 1.66 to 1.70 Å, where Al had 4 O at 1.73 to 1.79 Å (of which 1 O is now 4.20 Å away), and lies 1.1 Å off the site, and 2 O atoms have moved 1.3 to 1.4 Å away from the defect's site. At a charge of 0 the defect has the localised electron. 34% of its orbital is on one Si, with 50% in all on three O nearby. The Si's 4 bonds to O, of 1.61 to 1.66 Å, lengthen by between 0.07 and 0.13 Å. The Si moves 0.34 Å relative to those neighbours.", "These energies put the crystal 10 meV per atom above its competing phases of other formulas, which is within the functional's error, so it is taken as level with them, which narrows the chemical potentials' range or fixes them.", "The following capture's numbers are only for information, and aren't settled, since the energy of one of its two charges isn't. At a charge of 0 the defect can capture a hole from the valence-band top, which frees 5.91 eV. The atoms then move, by 3.4 amu^½ Å in mass-weighted distance, and give 2.69 eV to phonons, so the emission peaks at 3.22 eV. Of that relaxation, 0.41 eV is the correction for the cell's size, mostly for the ions' polarisation beyond it. The motion and its forces are only those within the cell. By the forces that set off that motion, the phonons' mean energy is 70 meV, and so the Huang–Rhys factor is 39. That makes the band 1.02 eV wide at half its height in the cold, and 1.09 eV at 300 K. The two states' parabolas cross 0.97 eV up, which is the classical barrier to capture without light. Any error in HSE06's gap passes into these energies.", "At a charge of −1 at least one starting structure didn't settle, or rearranged the whole cell, and is left out.", "At a charge of 0 the electron is loosely trapped. In our tests such ones came out up to 1.1 eV deeper than in HSE06, so that charge's energy and levels aren't settled.", "These numbers aren't settled, and are only for information. The charges that came out stable are +1, 0 and −1. With the Fermi level at the valence-band top, the formation energy came out at 2.12 eV at a charge of 0. A localised carrier's energy is from an orbital of the distorted cell without it, and moves with its band edge from r²SCAN to HSE06. Counted from the valence-band top, the runs put the level (+1/0) at 5.91 eV and the level (0/−1) at 5.95 eV.", "O₂ is taken as no richer than at 1000 K and 1 bar, and all else is at 0 K. With the Fermi level less than 3.79 eV above the valence-band top its energy is below zero, so it would form until it had pushed the Fermi level back.", "Only the nearest neighbours are listed, so longer bonds may be left out. HSE06 often makes so wide a gap too narrow, by a few tenths of an eV or, in the widest, by over 2 eV, so levels may lie further from one edge or both than is given, and one just inside the true gap may be missed. The edges' error also passes into the formation energies of charged states, and of those with a shallow or localised carrier."]}, "run_times": {"this_property": ["Our DFT code, r²SCAN single point (28 atoms, 24 k-points): 9 s on 4 vCPUs (AMD EPYC).", "Our DFT code, HSE06 single point (28 atoms, 24 k-points): 47 s on 16 vCPUs (AMD EPYC).", "Our DFT code, r²SCAN single point with band energies (28 atoms, 48 k-points, bands at 4 k-points): 24 s on 4 vCPUs (AMD EPYC).", "Our DFT code, r²SCAN DFPT Γ-point phonons, permittivity and Born charges with their ground state (28 atoms, 24 k-points, further k-points of its own for the field's response): 74 s on 16 vCPUs (AMD EPYC).", "pydefect, finite-size charge corrections, 14 runs: 2 to 3 s each on 4 vCPUs (AMD EPYC), summing to 31 s.", "Its runs, timed or not, include those on the perfect crystal, and any on an element, but not those behind its hull of competing phases."]}}